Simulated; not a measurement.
{"formula": "CdZnSe2", "space_group": "Pmn2_1", "property": "dielectric response", "method": {"name": "r²SCAN perturbation theory for the field, and r²SCAN+rVV10 finite displacements for the vibrations, at 0 K", "program": "dft", "known_error": "In our tests against measurements, in r²SCAN, electronic permittivities of main-group and closed-shell compounds were typically 4% too high (65 crystals), and static ones under 20 were 4% off (85, mostly measured at room temperature)."}, "notes": ["In our tests on crystals that have gaps under 1.5 eV and no Pb or Bi, the electronic permittivity was up to 40% off.", "The indices and the reflectance, at normal incidence, hold well below the gap and above the vibrations, and the polarisability is by Clausius and Mossotti's relation. A single permittivity is a mean over directions, and the single index and the reflectance follow from the mean electronic permittivity. The principal indices are listed lowest first, and the birefringence is their spread.", "Tensors have x along a and y in the plane of a and b, and a Born tensor is that of the atom at its site's listed position, with a row for each direction of the field. An element's sites are numbered in the structure's order.", "The listed frequencies are harmonic, at Γ and transverse, with each degenerate set given once. Stability away from Γ wasn't calculated.", "The static permittivity is for a cell that keeps its shape, so it leaves out any part from a piezoelectric strain.", "The remaining notes are on the crystal's structure and ground state.", "The gap in r²SCAN+rVV10 is typically 20 to 30% too narrow, by our tests."], "caution": "Some of these results are doubtful; see the notes after them.", "values": {"static_permittivity": 9.56, "electronic_permittivity": 6.39, "ionic_permittivity": 3.17, "refractive_index": 2.53, "principal_refractive_indices": [2.514, 2.528, 2.54], "birefringence": 0.026, "reflectance_below_the_gap": 0.187, "electronic_polarisability_Å3_per_formula_unit": 15.5, "static_permittivity_tensor": [[9.47, 0, 0], [0, 9.37, 0], [0, 0, 9.84]], "electronic_permittivity_tensor": [[6.32, 0, 0], [0, 6.45, 0], [0, 0, 6.39]], "born_charges_e": [{"site": "Cd", "mean": 2.17, "tensor": [[2.07, 0, 0], [0, 2.22, -0.01], [0, -0.1, 2.23]]}, {"site": "Zn", "mean": 2.08, "tensor": [[2.07, 0, 0], [0, 2.02, -0.03], [0, -0.11, 2.14]]}, {"site": "Se1", "mean": -2.13, "tensor": [[-1.98, 0, 0], [0, -2.29, 0.06], [0, -0.01, -2.12]]}, {"site": "Se2", "mean": -2.12, "tensor": [[-2.16, 0, 0], [0, -1.95, 0.05], [0, 0.01, -2.25]]}], "infrared_active_frequencies_cm-1": [40, 40, 64, 67, 136, 143, 163, 178, 178, 181, 182, 190, 194, 201, 202, 216, 217], "permittivity_that_each_adds": [0.04, 0.0, 0.03, 0.0, 0.01, 0.02, 0.07, 0.58, 0.8, 0.0, 0.0, 0.68, 0.42, 0.22, 0.06, 0.14, 0.08], "other_optical_frequencies_cm-1": [33, 60, 182, 193], "highest_polar_longitudinal_frequency_cm-1": 237}, "structure": {"cell": {"a": 4.119, "b": 7.26, "c": 6.751}, "sites": [["Cd", "2a", 0, 0.0935, 0], ["Zn", "2a", 0, 0.4228, 0.4973], ["Se", "2a", 0, 0.1042, 0.6106], ["Se", "2a", 0, 0.4351, 0.1325]], "relaxed_in": "r²SCAN+rVV10", "starting_structure": "a calculated one from the Alexandria database"}, "ground_state": {"method": "r²SCAN+rVV10", "program": "dft", "energy_above_hull_meV_per_atom": 17, "magnetic_order": "none"}, "notes_on_the_results": {"notes": ["The least direct gap is only 1.32 eV in r²SCAN, whose gaps are usually too narrow, so the electronic permittivity and the figures that follow from it may be too large. In our tests r²SCAN's ε∞ was 7% above measurement in GaAs, but 29% in Cu₂O, whose band edge has d states.", "Of the 3.17 that the ions add to the mean permittivity, 0.80 comes from the vibration at 178 cm⁻¹ (kinetic energy 62% Se and 29% Cd), 0.68 from that at 190 cm⁻¹ (55% Se, 28% Zn and 17% Cd) and 0.58 from that at 178 cm⁻¹ (62% Se and 36% Cd). The polar vibrations' mean frequency, weighted by what each adds and taken over inverse squares, is 186 cm⁻¹. That leaves out those under 143 cm⁻¹, which together add only 0.09.", "The lowest optical vibration's kinetic energy is 64% Cd and 34% Se, and the highest one's 58% Se and 42% Zn.", "The remaining notes are on the crystal's structure and ground state.", "Another structure of this formula, one built by analogy in space group I-42d, lies 13 meV per atom below the crystal."]}, "run_times": {"this_property": ["r²SCAN+rVV10 finite-difference Γ-point phonons with their ground state (8 atoms, 128 k-points): 82 s on 16 vCPUs (AMD EPYC).", "r²SCAN DFPT permittivity and Born charges with their ground state (8 atoms, 128 k-points, further k-points of its own for the field's response): 1.7 min on 16 vCPUs (AMD EPYC).", "Together these used 49 vCPU-minutes."]}}